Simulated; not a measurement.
{"formula": "TaFe2B2", "space_group": "P2_1/m", "property": "electric field gradients and quadrupole couplings", "method": {"name": "r²SCAN", "program": "dft", "known_error": "In our tests on 74 crystals, none a known magnet or with a U, 83 quadrupole couplings lay typically 10% from the measured ones, but small ones can be far off, and in four salts with nearly degenerate d orbitals Fe's Mössbauer splittings were mostly 1.6 to 3 times too large."}, "notes": ["The gradients are for atoms at rest. Vzz is the tensor's principal value of largest size. A coupling is the size of eQVzz/h, for the isotope's tabulated quadrupole moment Q (Stone, IAEA, INDC(NDS)-0833, 2021). A site's number counts its element's sites in the structure's order.", "Spin–orbit coupling is left out, which can move the gradients at and beside Ta. In our tests it moved some heavy elements' by next to nothing, and Bi's in Bi₂Se₃ by over half.", "The gradients are those of the magnetic state, whose order, uneven filling of the orbitals or slight distortion can give a site a gradient or an asymmetry that the structure's symmetry forbids. Where it makes a site's atoms differ, the largest is given. An NQR line leaves out the hyperfine field of that order, which would split it.", "The remaining notes are on the crystal's structure and ground state.", "r²SCAN puts the magnetic metals Cr, Fe and Co too low in energy beside many of their compounds, so one that has been made can seem unstable, most of all where that element is among its competing phases.", "r²SCAN can give a metal moments that are too large, or that the real one lacks, and can choose the wrong order."], "caution": "Some of these results are doubtful; see the notes after them.", "values": {"sites": {"Ta": {"Vzz_1e21_V_per_m2": 12.4, "asymmetry": 0.79, "isotope": "181Ta", "quadrupole_coupling_size_MHz": 953, "highest_NQR_line_MHz": 191}, "Fe1": {"Vzz_1e21_V_per_m2": 5.76, "asymmetry": 0.96}, "Fe2": {"Vzz_1e21_V_per_m2": -0.99, "asymmetry": 0.41}, "B1": {"Vzz_1e21_V_per_m2": -0.77, "asymmetry": 0.11, "Vzz_axis": "towards a neighbouring Fe", "isotope": "11B", "quadrupole_coupling_size_MHz": 0.754, "highest_NQR_line_MHz": 0.378}, "B2": {"Vzz_1e21_V_per_m2": -0.76, "asymmetry": 0.01, "Vzz_axis": "towards a neighbouring Fe", "isotope": "11B", "quadrupole_coupling_size_MHz": 0.747, "highest_NQR_line_MHz": 0.373}}}, "structure": {"cell": {"a": 3.752, "b": 3.014, "c": 8.82, "beta": 95.99}, "sites": [["Ta", "2e", 0.1863, 0.25, 0.2442], ["Fe", "2e", 0.3505, 0.25, 0.9009], ["Fe", "2e", 0.7505, 0.25, 0.5025], ["B", "2e", 0.29, 0.25, 0.6646], ["B", "2e", 0.8689, 0.25, 0.9793]], "relaxed_in": "r²SCAN", "starting_structure": "a calculated one from the Alexandria database"}, "ground_state": {"method": "r²SCAN", "program": "dft", "energy_above_hull_meV_per_atom": 145, "magnetic_order": "ferrimagnetic", "kind_of_order_is_decided_in_this_method": false}, "notes_on_the_results": {"notes": ["By Löwdin's projections, B1's p orbital along the axis of Vzz holds 1.02 electrons, and the two across it 0.91 each on average; B2's p orbital along the axis of Vzz holds 0.99 electrons, and the two across it 0.89 each on average. These counts move charge from anions to cations, so they compare only between sites with like neighbours, and to about 0.03 electron. In our tests an imbalance of under 0.2 electron followed the gradient poorly.", "At Ta, Fe1 and Fe2, a coarser mesh of k-points may change the gradient by up to a quarter, or by 0.04 × 10²¹ V/m² where it is small.", "Where the asymmetry is near 1, Vzz's sign and axis say little.", "The remaining notes are on the crystal's structure and ground state.", "Another structure of this formula, one from Alexandria in space group I4/mmm, lies 90 meV per atom below the crystal.", "The magnetic order is undecided, since the lowest states are too close to rank with confidence."]}, "run_times": {"this_property": ["r²SCAN single point with electric field gradients, 2 runs (10 atoms, spin-polarised): 1.7 min (1,848 k-points) and 2.2 min (4,032 k-points) on 16 vCPUs.", "r²SCAN single point (10 atoms, 880 k-points, spin-polarised): 62 s on 16 vCPUs (Intel Xeon).", "Together these used 79 vCPU-minutes."]}}